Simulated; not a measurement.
{"step": "CH2CHCCH2* + O* → CH2CCHCH* + OH*", "face": "Ir(111)", "about": "Part of a network of reactions for the thermal atomic layer deposition of Ir on itself. The slab was cut from the crystal at rev-vdW-DF2's lattice (a = 3.859 Å), and is 11.1 Å thick, with its lowest 67% of atoms held. In rev-vdW-DF2's tests of this slab with Cl, CO and an adatom, a finer k-mesh than the energies' moved an energy of adsorption by up to 0.02 eV (1.0%), a wider cell (where the site was the same) by 0.05 eV (2.3%), and more held layers by 0.06 eV (2.9%), where the percentages are of those energies' mean size.", "method": "Plane-wave PAW DFT in our DFT code. rev-vdW-DF2 made the structures and vibrations, from starts that learned potentials proposed, and r²SCAN+rVV10, optB88-vdW and RPBE are single points on those structures. optB88-vdW is close kin to rev-vdW-DF2, so their agreement shows little, and RPBE has no dispersion, so it binds large fragments too weakly. A star marks what is adsorbed. Each fragment is alone in its cell on a clean face, where a film that grows is crowded and rough. Energies are electronic, with no zero-point energy unless they say so. The slab is Ir96, with its lowest 64 atoms held, in a cell of 1.03 nm² by 27.5 Å, with a dipole correction. Its k-mesh is 2×2 shifted for structures and 3×3 shifted for energies, which are extrapolated from a Gaussian smearing of 0.2 eV. Each energy had a search for lower electronic states. rev-vdW-DF2's also tested for a magnet, and the other methods have spin only where it found one. Wavenumbers are with the slab held still, so by the reduced mass the stretch of a bond to one of its atoms is too low, by up to about half where that atom is much the lighter. Reactants and products are each at their lowest found, and apart, from runs that aren't among those timed here. Atoms count as bonded within 1.22 times the sum of their covalent radii plus 0.1 Å, and hollows of different stacking aren't told apart.", "search": "The learned potential PET-MAD began 18 scans and 40 guesses with the bonds half made, and refined the lowest, which it also tried at 24 other places. Another learned potential climbed from 32 copies of the lowest tops. DFT tried 4 of the lowest paths, and a lower one may exist. Moves between sites and conformers are taken to be faster than the step. One calculator jumped between all these structures, which is the likely cause of any warning on its trajectory's energy.", "known_errors": ["Against 15 barriers of small molecules on Ru, Rh, Ir and NiAl, derived from measurements (three are those of functionals that match molecular beams, one of them RPBE), the mean absolute error was 0.41 eV (46% of the mean size) in rev-vdW-DF2, 0.50 (55%) in r²SCAN+rVV10, 0.35 (39%) in optB88-vdW and 0.16 (18%) in RPBE. On average rev-vdW-DF2 put the 7 from the gas 0.56 eV (77%) too low, the 5 splittings on the surface 0.29 eV (31%) too low and the 3 recombinations 0.28 eV (22%) too high. In rev-vdW-DF2, 29 differences between them of over 0.2 eV (0.87 on average) were 58% off, and 86% had the right sign. So rev-vdW-DF2 missed our pass mark (0.2 eV and 25%, with differences under 50% off and 85% right in sign). RPBE met it. Trends between faces are barely tested. No measured case had a halogen, a precursor or a large ligand, or was on Mo or a silicide.", "A random 162 steps were searched again on PET-MAD alone, about three times as hard and from another seed. In rev-vdW-DF2 its top was over 0.1 eV lower (about 14% of a typical barrier) in 24, and that much higher in 11. Only 10 of the lower ones were converged saddles that lead to the products, and those were at most 0.5 eV lower.", "As a test of the program alone, VASP made r²SCAN+rVV10 single points on the same structures for 1099 steps of smaller fragments without spin. Its barriers differed from our DFT code's by a mean 0.004 eV (0.6% of their mean size), and by at most 0.03."], "outcome": "The top is a saddle that was converged on DFT's forces, with a negative curvature along its mode. DFT relaxations from its two sides gave the structures before and after it. Those could stop at 0.05 eV/Å, so either may be a shelf and no true minimum.", "top_above_the_reactants_eV": {"rev-vdW-DF2": 1.45, "r²SCAN+rVV10": 1.58, "optB88-vdW": 1.47, "RPBE": 1.48, "range": "0.13 eV, 9% of their mean size (0.13 eV without RPBE)"}, "reaction_energy_eV": {"rev-vdW-DF2": 0.31, "r²SCAN+rVV10": 0.21, "optB88-vdW": 0.38, "RPBE": 0.33, "range": "0.17 eV, 55% of their mean size (0.17 eV without RPBE)", "signs": "agree"}, "rates": {"about": "By transition-state theory, at kT/h over the highest in free energy of the top and the two sides, with no tunnelling, diffusion or count of equivalent paths. Where two fragments meet, a constant is per site, and is to be multiplied by both coverages. The adsorbate's atoms vibrate harmonically on a rigid slab, with imaginary modes and those under 50 cm⁻¹ raised to that, which understates the entropy of what is loosely bound.", "°C": [200, 300, 400], "forward": {"rev-vdW-DF2_zero_point_change_to_the_top_eV": -0.16, "rev-vdW-DF2_prefactor_over_the_top_at_300_°C_per_s": "1.5e+13", "log10_rate_constant_per_s": {"rev-vdW-DF2": [-0.6, 1.9, 3.6], "r²SCAN+rVV10": [-2.0, 0.7, 2.6], "optB88-vdW": [-0.8, 1.7, 3.5], "RPBE": [-0.9, 1.6, 3.4], "range": [1.4, 1.2, 1.0], "range_without_RPBE": [1.4, 1.2, 1.0]}}, "backward": {"rev-vdW-DF2_zero_point_change_to_the_top_eV": -0.15, "rev-vdW-DF2_prefactor_over_the_top_at_300_°C_per_s": "7.1e+12", "log10_rate_constant_per_s": {"rev-vdW-DF2": [2.2, 4.1, 5.4], "r²SCAN+rVV10": [-0.3, 2.1, 3.7], "optB88-vdW": [2.7, 4.5, 5.8], "RPBE": [2.1, 4.0, 5.4], "range": [3.0, 2.4, 2.1], "range_without_RPBE": [3.0, 2.4, 2.1]}}}, "in_rev-vdW-DF2": {"apart": {"CH2CHCCH2*": "C to 1 Ir (×3); C to 2 Ir", "O*": "O to 3 Ir", "CH2CCHCH*": "C to 2 Ir; C to 1 Ir (×2); C to 3 Ir", "OH*": "O to 2 Ir"}, "along_the_path": {"before": {"eV_against_the_top_on_the_structures_mesh": -1.23, "parting_C7–H8_Å": 1.1, "forming_H8–O10_Å": 2.91, "bonded": "C to 1 Ir (×3); C to 2 Ir; O to 3 Ir"}, "top": {"eV_against_the_top_on_the_structures_mesh": 0.0, "parting_C7–H8_Å": 1.39, "forming_H8–O10_Å": 1.27, "bonded": "C to 1 Ir (×3); C to 2 Ir; O to 2 Ir"}, "after": {"eV_against_the_top_on_the_structures_mesh": -0.98, "parting_C7–H8_Å": 2.74, "forming_H8–O10_Å": 0.98, "bonded": "C to 1 Ir (×2); C to 2 Ir (×2); O to 2 Ir"}}, "at_the_top": {"bonds_to_the_slab_Å": {"C1–Ir(s)": [2.13], "C4–Ir(s)": [2.03, 2.25], "C5–Ir(s)": [2.5], "C7–Ir(s)": [2.05], "O10–Ir(s)": [2.04, 2.1]}, "own_bonds_Å": {"C1–C4": 1.47, "C4–C5": 1.43, "C5–C7": 1.44, "C7–H8": 1.39}, "bader_charge_e": -0.88, "bader_charges_e": {"C1": -0.09, "C4": -0.21, "C5": -0.04, "C7": -0.27, "O10": -0.82}, "work_function_eV": {"clean": 5.75, "with_it": 5.15}, "d_band_centre_of_the_bonded_atoms_when_clean_eV": -2.13, "largest_move_of_a_slab_atom_Å": 0.13, "wavenumbers_cm-1": "1574i 111 176 234 260 277 355 452 473 488 522 548 597 712 770 876 943 997 1034 1096 1142 1196 1213 1317 1371 1391 2946 2980 2999 3012", "structure_Å": "C1 0.00 0.00 2.10; H2 0.93 0.37 2.55; H3 -0.88 0.28 2.70; C4 0.05 -1.41 1.69; C5 -0.65 -2.49 2.31; H6 -1.31 -2.23 3.15; C7 -0.40 -3.87 2.02; H8 0.85 -4.47 2.00; H9 -1.03 -4.58 2.59; O10 1.87 -5.15 1.65; Ir(s) -0.14 0.71 0.10; Ir(s) -1.54 -1.69 0.12; Ir(s) 1.25 -1.71 0.07; Ir(s) -0.25 -4.08 -0.02; Ir(s) 1.24 -6.42 0.10; Ir(s) 2.61 -4.10 0.07"}}, "run_times": ["a search for a fragment's poses with the learned potential PET-MAD (105 atoms): 394 s on 16 vCPUs (Intel Xeon).", "a search for a step's saddles with the learned potential PET-MAD (106 atoms): 632 s on 16 vCPUs (AMD EPYC).", "rev-vdW-DF2 search for a saddle and its ends in our DFT code, with the learned potential PET-MAD choosing the steps, 2 runs (106 atoms): 1,305 to 2,409 s each on 16 vCPUs (AMD EPYC, Intel Xeon).", "rev-vdW-DF2 relaxation of a slab in our DFT code (96 atoms): 58 s on 16 vCPUs (AMD EPYC).", "rev-vdW-DF2 single point on a slab in our DFT code, with a search for lower electronic states, 3 runs (96 to 106 atoms): 30 to 576 s each on 16 vCPUs (AMD EPYC, Intel Xeon).", "r²SCAN+rVV10 single point on a slab in our DFT code, with a search for lower electronic states, 2 runs (96 to 106 atoms): 206 to 240 s each on 16 vCPUs (AMD EPYC).", "optB88-vdW single point on a slab in our DFT code, with a search for lower electronic states, 2 runs (96 to 106 atoms): 52 to 97 s each on 16 vCPUs (AMD EPYC).", "RPBE single point on a slab in our DFT code, with a search for lower electronic states, 2 runs (96 to 106 atoms): 39 to 98 s each on 16 vCPUs (AMD EPYC, Intel Xeon).", "searches for saddles and their ends with a learned potential, and not DFT (106 atoms): 17 s on one shared H100.", "rev-vdW-DF2 force constants of an adsorbate by finite differences in our DFT code, 2 runs (106 atoms): 801 to 2,148 s each on 16 vCPUs (AMD EPYC, Intel Xeon)."]}